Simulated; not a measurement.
{"formula": "Ti3Mn3Ge2Si", "space_group": "P-62m", "property": "orbital make-up of the electronic states", "method": {"name": "r²SCAN, with Löwdin's projections of the states", "program": "our DFT code", "known_error": "In our tests on 61 crystals, our DFT code and VASP agreed within 0.05 eV on a centre and 1 point on a share nine times in ten, but another choice of orbitals often changes a share by 10 to 60% of itself, and typically moves a centre by 0.1 eV, or by 0.3 for an early metal's d and 0.7 for a metal's p."}, "notes": ["Our DFT code projects the states on free atoms' orbitals, made orthogonal by Löwdin's method, and our own script averages over energy, so counts and shares are approximate.", "A shell's centre is the mean energy of the middle 80% of its filled states, over all its element's atoms, and its marks are the means around their 10% and 90% points. Its count includes its share of the bonds, so a formally empty shell has one too.", "Energies are from the Fermi level, and states are counted down to −12 eV, or −17 for Ti 3d, Ge 4s, Ge 4p and Si 3p. A shell may have gaps between its marks, so its centre is a mean and needn't be a level. Weight in a distant band can pull a mark far out, and the centre too.", "Densities of states are of both spins, and are converged to about 5%, except beside narrow peaks and in dips. Those at the Fermi level are averaged over about 0.1 eV, so beside a steep edge they take in its tail.", "The rest of the states lies in shells that aren't named, such as most elements' outer s, or in no orbital, as between the atoms. Most metals' empty p shells aren't projected on, so their neighbours' counts and shares take in part of that weight.", "The remaining notes are on the crystal's structure and ground state.", "r²SCAN can give a metal moments that are too large, or that the real one lacks, and can choose the wrong order.", "r²SCAN's large moments on Mn made several metals' volumes over 5% too large in our tests."], "values": {"filled_shells": {"Ti 3d": {"electrons_per_atom": 3.0, "centre_eV": -1.81, "lower_mark_eV": -5.0, "upper_mark_eV": -0.5}, "Mn 3d": {"electrons_per_atom": 5.7, "centre_eV": -2.74, "lower_mark_eV": -4.5, "upper_mark_eV": -0.9}, "Ge 4s": {"electrons_per_atom": 1.4, "centre_eV": -9.42, "lower_mark_eV": -10.5, "upper_mark_eV": -6.4}, "Ge 4p": {"electrons_per_atom": 3.4, "centre_eV": -3.31, "lower_mark_eV": -5.3, "upper_mark_eV": -1.3}, "Si 3p": {"electrons_per_atom": 3.4, "centre_eV": -3.77, "lower_mark_eV": -5.7, "upper_mark_eV": -1.3}}, "states_at_the_fermi_level_per_eV_per_atom": 0.42, "mean_states_per_eV_per_atom_in_ranges_from_the_fermi_level": {"−1.5 to 0 eV": 0.76, "−0.3 to 0 eV": 0.38, "0 to 0.3 eV": 0.41, "0 to 1.5 eV": 0.79}, "shares_at_the_fermi_level_percent": {"Ti 3d": 51, "Mn 3d": 28, "Si 3p": 9, "Ge 4p": 7, "the rest": 5}, "states_at_the_fermi_level_per_eV_per_atom_of_its_element": {"Ti 3d": 0.64, "Mn 3d": 0.36, "Ge 4s": 0.004, "Ge 4p": 0.12, "Si 3p": 0.33}}, "structure": {"cell": {"a": 6.546, "c": 3.599}, "sites": [["Ti", "3f", 0.41, 0, 0], ["Mn", "3g", 0.7542, 0, 0.5], ["Ge", "2d", "1/3", "2/3", 0.5], ["Si", "1a", 0, 0, 0]], "relaxed_in": "r²SCAN", "starting_structure": "a calculated one from the Open Quantum Materials Database"}, "ground_state": {"method": "r²SCAN", "program": "our DFT code", "energy_above_hull_meV_per_atom": 0, "magnetic_order": "ferrimagnetic"}, "notes_on_the_results": {"notes": ["Within 1.5 eV of the Fermi level the density of states, per eV and atom and averaged over about 0.1 eV, is highest (1.45) at +0.70 eV. Within 1.5 eV of the Fermi level it is lowest (0.33) at +0.30 eV."]}, "run_times": {"this_property": ["Our DFT code, r²SCAN single point with density of states (9 atoms, 360 k-points, 2,592-point k-mesh for the density of states, spin-polarised): 53 s on 16 vCPUs (AMD EPYC)."]}}